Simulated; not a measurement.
{"formula": "Ti2O3", "space_group": "Pnma", "property": "dielectric response", "method": {"name": "r²SCAN+U (U = 1.4 eV on Ti) finite displacements for the vibrations and the Born charges, by forces and Berry phases, and HSE06 perturbation theory for the electronic permittivity, at 0 K, in its magnetic order and averaged over that order's domains", "program": "dft", "known_error": "In our tests of this method on magnetic insulators in which HSE06 gave a value, most of them with a U, the electronic permittivity was typically 5% from the measured one (12 crystals, whose mean errors reached 10%), and the static one typically 7% (15, many measured at room temperature, whose mean errors reached 21%)."}, "notes": ["Perturbation theory here doesn't take r²SCAN with spin, so the electronic permittivity is HSE06's, on the same structure.", "The indices and the reflectance, at normal incidence, hold well below the gap and above the vibrations, and the polarisability is by Clausius and Mossotti's relation. A single permittivity is a mean over directions, and the single index and the reflectance follow from the mean electronic permittivity. The principal indices are listed lowest first, and the birefringence is their spread.", "Tensors have x along a and y in the plane of a and b, and a Born tensor is that of the atom at its site's listed position, with a row for each direction of the field. An element's sites are numbered in the structure's order.", "The listed frequencies are harmonic, at Γ and transverse, with each degenerate set given once. Stability away from Γ wasn't calculated.", "The remaining notes are on the crystal's structure and ground state.", "A real form can lie above another if it is made at high pressure or temperature. DFT can also misrank two forms, as r²SCAN puts rutile above anatase, and hcp Co above bcc.", "r²SCAN+U can choose the wrong magnetic order, or give one to a crystal that really has none.", "A U can give moments to a compound with one d electron that really has none, as it does the metal SrVO₃, and VO₂, whose ions really pair."], "caution": "Some of these results are doubtful; see the notes after them.", "values": {"static_permittivity": 20.9, "electronic_permittivity": 10.9, "ionic_permittivity": 10.1, "refractive_index": 3.29, "principal_refractive_indices": [2.895, 3.009, 3.889], "birefringence": 0.994, "reflectance_below_the_gap": 0.285, "electronic_polarisability_Å3_per_formula_unit": 8.45, "static_permittivity_tensor": [[20.1, 0, 0], [0, 25.2, 0], [0, 0, 17.5]], "electronic_permittivity_tensor": [[9.06, 0, 0], [0, 15.1, 0], [0, 0, 8.38]], "born_charges_e": [{"site": "Ti1", "mean": 3.25, "tensor": [[3.48, 0, -0.29], [0, 2.98, 0], [-0.41, 0, 3.28]]}, {"site": "Ti2", "mean": 3.85, "tensor": [[3.66, 0, -1.08], [0, 4.4, 0], [-0.16, 0, 3.48]]}, {"site": "O1", "mean": -2.21, "tensor": [[-2.21, 0, -1.4], [0, -2.66, 0], [-0.74, 0, -1.77]]}, {"site": "O2", "mean": -2.24, "tensor": [[-2.24, 0, -1.37], [0, -2.31, 0], [-1.15, 0, -2.17]]}, {"site": "O3", "mean": -2.64, "tensor": [[-2.7, 0, -0.03], [0, -2.41, 0], [0.49, 0, -2.82]]}], "infrared_active_frequencies_cm-1": [171, 184, 239, 282, 303, 313, 340, 363, 379, 383, 406, 424, 428, 428, 434, 463, 517, 569, 586, 613, 627, 687], "permittivity_that_each_adds": [0.21, 0.08, 0.01, 0.01, 0.35, 0.18, 0.09, 0.08, 0.13, 0.19, 0.07, 2.55, 3.17, 1.94, 0.03, 0.12, 0.32, 0.02, 0.15, 0.36, 0.0, 0.01], "other_optical_frequencies_cm-1": [170, 172, 183, 199, 203, 206, 219, 224, 227, 251, 311, 335, 346, 358, 362, 402, 412, 420, 425, 434, 437, 453, 455, 460, 465, 476, 491, 500, 507, 520, 534, 578, 586, 646, 680], "highest_polar_longitudinal_frequency_cm-1": 694}, "measured": ["Measured on Ti2O3 (R-3c): electronic permittivity 31.2 (in the basal plane, IR reflectance oscillator fit).", "Measured on Ti2O3 (R-3c): electronic permittivity 27.7 (along c, IR reflectance oscillator fit).", "Measured on Ti2O3 (R-3c): highest zone-centre phonon 567 cm⁻¹ (298 K, Eg mode, Raman).", "Measured on Ti2O3 (corundum, R-3c): static permittivity 45 (approximate)."], "structure": {"cell": {"a": 7.846, "b": 2.881, "c": 8.173}, "sites": [["Ti", "4c", 0.0249, 0.25, 0.1841], ["Ti", "4c", 0.1926, 0.25, 0.5173], ["O", "4c", 0.1213, 0.25, 0.9471], ["O", "4c", 0.29, 0.25, 0.1893], ["O", "4c", 0.4436, 0.25, 0.8749]], "relaxed_in": "r²SCAN+U (U = 1.4 eV on Ti)", "starting_structure": "a calculated one from the Materials Project"}, "ground_state": {"method": "r²SCAN+U", "program": "dft", "energy_above_hull_meV_per_atom": 63, "magnetic_order": "antiferromagnetic"}, "notes_on_the_results": {"notes": ["Of the 10.1 that the ions add to the mean permittivity, 3.17 comes from the vibration at 428 cm⁻¹ (kinetic energy 68% O and 32% Ti), 2.55 from that at 424 cm⁻¹ (67% O and 33% Ti) and 1.94 from that at 428 cm⁻¹ (71% O and 29% Ti). The lowest vibration that adds 0.1 or more is at 171 cm⁻¹ (77% Ti and 23% O), and adds 0.21. The polar vibrations' mean frequency, weighted by what each adds and taken over inverse squares, is 393 cm⁻¹.", "The lowest optical vibration's kinetic energy is 87% Ti and 13% O, and the highest one's 99% O.", "Where the gap without exact exchange is narrow or closed, as it is here, HSE06's electronic permittivity can be far off.", "The structure's symmetry forbids piezoelectricity.", "For comparison, the crystal was relaxed again and calculated wholly in PBEsol, with a U of 4 eV on Ti. Its volume there is 2.6% larger. That gives a mean electronic permittivity of 7.01 and a static one of 19.5, with the lowest vibration at 130 cm⁻¹. That relaxation, and any run in PBEsol with phonons or Berry phases, count in this record's times, but not in its values.", "The remaining notes are on the crystal's structure and ground state.", "The crystal lies 63 meV per atom above another structure of this formula, one from OQMD in space group Immm."]}, "run_times": {"this_property": ["r²SCAN+U finite-difference Γ-point phonons with their ground state (40 atoms, 72 k-points, spin-polarised): 86 min on 16 vCPUs (AMD EPYC).", "r²SCAN+U single point with Berry-phase polarisation, 31 runs (40 atoms, 175 k-points, spin-polarised): 4.4 to 12 min each on 32 vCPUs (AMD EPYC), summing to 4.1 h.", "HSE06 single point (40 atoms, 24 k-points, spin-polarised): 21 min on 16 vCPUs (AMD EPYC).", "HSE06 DFPT permittivity and Born charges with their ground state (40 atoms, 24 k-points, spin-polarised): 2.2 h on 32 vCPUs (AMD EPYC).", "PBEsol+U single point, 2 runs (40 atoms, 24 k-points, spin-polarised): 60 s to 1.7 min each on 4 vCPUs.", "PBEsol+U single point (40 atoms, 112 k-points, spin-polarised): 41 s on 16 vCPUs (AMD EPYC).", "PBEsol+U search for the lowest filling of the orbitals (40 atoms, 8 k-points, spin-polarised, light settings): 3.6 min on 4 vCPUs (AMD EPYC).", "PBEsol+U relaxation (40 atoms, 24 k-points, spin-polarised, 11 steps): 2.5 min on 16 vCPUs (AMD EPYC).", "PBEsol+U single point with band energies, 2 runs (40 atoms, 112 k-points, spin-polarised): 86 s (bands at 70 k-points) and 1.7 min (bands at 15 k-points) on 16 vCPUs.", "PBEsol+U DFPT Γ-point phonons, permittivity and Born charges with their ground state (40 atoms, 48 k-points, 192-point k-mesh for the field's response in a reduced basis, spin-polarised): 70 min on 32 vCPUs (AMD EPYC).", "Together these used 271 vCPU-hours."]}}